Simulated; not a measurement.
{"formula": "Ag2Au9Zn4", "space_group": "P-3m1", "property": "plasma frequency and Fermi velocity", "method": {"name": "r²SCAN", "program": "The DFT code and BoltzTraP2 26.3.1", "known_error": "In our tests on 28 metals, its plasma frequencies missed the measured ones by 13% in the median and were mostly too high, most of all in the magnets Fe and FeSn, at 1.7 and 2.6 times the measured."}, "notes": ["BoltzTraP2 interpolated the bands from 1827 irreducible k-points. The sums over the Fermi surface are at 300 K, without spin–orbit coupling. The plasma frequency is Drude's, unscreened. All electrons are taken to have one mean free path λ, which isn't calculated. Correlations that make electrons heavier are left out."], "caution": "The crystal's structure or ground state is in some doubt; see the notes after the results.", "values": {"plasma_frequency_eV": 6.98, "rms_fermi_velocity_1e5_m_per_s": 10.7, "resistivity_times_mean_free_path_1e-16_ohm_m2": 11.3, "lowest_plasma_frequency_eV": 6.35, "highest_plasma_frequency_eV": 7.27, "resistivity_times_mean_free_path_along_best_axis_1e-16_ohm_m2": 10.7, "resistivity_times_mean_free_path_along_worst_axis_1e-16_ohm_m2": 12.9}, "structure": {"cell": {"a": 4.396, "c": 15.719}, "sites": [["Ag", "2d", "1/3", "2/3", 0.2661], ["Au", "1a", 0, 0, 0], ["Au", "2c", 0, 0, 0.1793], ["Au", "2c", 0, 0, 0.3571], ["Au", "2d", "1/3", "2/3", 0.0801], ["Au", "2d", "1/3", "2/3", 0.4504], ["Zn", "2d", "1/3", "2/3", 0.6174], ["Zn", "2d", "1/3", "2/3", 0.8743]], "relaxed_in": "r²SCAN", "starting_structure": "a calculated one from the Alexandria database"}, "ground_state": {"method": "r²SCAN", "program": "dft", "energy_above_hull_meV_per_atom": 64, "magnetic_order": "none"}, "notes_on_the_results": {"notes": ["The plasma frequency is 7.27 eV in the ab plane and 6.35 along c, with a root mean square of 6.98. On their own k-mesh, these sums have 0.29 states per eV and atom at the Fermi level.", "The resistivity times λ is 10.7 × 10⁻¹⁶ Ω m² in the ab plane and 12.9 along c, with a harmonic mean of 11.3.", "The remaining notes are on the crystal's structure and ground state.", "The crystal's relaxation moved far from the starting structure."]}, "run_times": {"this_property": ["r²SCAN single point with band energies, 12 runs (15 atoms, 225 k-points): from 10 s (bands at 38 k-points) to 76 s (bands at 609 k-points) on 16 vCPUs (Intel Xeon), summing to 10 min.", "BoltzTraP2, band interpolation and Boltzmann transport, 5 runs (15 atoms): from 13 s (8 bands, 38 irreducible k-points) to 31 s (9 bands, 1,827 irreducible k-points) on 4 vCPUs (AMD EPYC), summing to 93 s.", "Together these used 2.8 vCPU-hours."]}}